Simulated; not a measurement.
{"formula": "Na2SbO(OH)5", "space_group": "P-1", "property": "relaxed structure and formation energy", "method": {"name": "r²SCAN", "program": "dft", "known_error": "On oxides and halides in our tests, it missed measured formation enthalpies by 0.07 eV per atom and volumes by 1% on average. Its competing phases and elements may have used any of our builds. Put on one zero, their energies agreed within 0.13 meV per atom in nine of ten, but about one magnetic run in fifty ended in another state."}, "notes": ["A learned potential took the relaxation's first steps, and DFT finished it. No distortion of lower symmetry was looked for, except any that an order of spins or orbitals brings, so the crystal may be unstable against one.", "The values with spin–orbit coupling rest on a further run, with no atom moved. All the others leave it out.", "The hull is built from a list of measured and predicted phases of these elements, in the same method. Most of those were relaxed by a learned potential and then loosely by DFT, which in a few left the potential's cell as it was.", "The formation energy leaves out zero-point energy, which matters with so much hydrogen.", "A label such as Na1 counts that element's sites, in the structure's order.", "The formation energy is relative to bcc Na, rhombohedral Sb, O₂ molecules and H₂ molecules.", "Our list of phases has no other structure of this formula, so none was compared.", "The gap in r²SCAN is typically 20 to 30% too narrow, by our tests."], "values": {"formation_energy_eV_per_atom": -1.412, "energy_above_hull_meV_per_atom": 0, "cohesive_energy_eV_per_atom": 3.8, "band_gap_eV": 4.13, "gap_is_direct": false, "least_direct_gap_eV": 4.26, "density_g_per_cm3": 3.4, "volume_Å3_per_atom": 9.38, "magnetic_order": "none", "formation_energy_with_spin_orbit_eV_per_atom": -1.409, "band_gap_with_spin_orbit_eV": 4.13, "least_direct_gap_with_spin_orbit_eV": 4.26, "dimensions_of_bonding": 3, "is_polar": false, "nearest_neighbours_Å": {"O–H": 0.98, "Sb–O": 1.92, "Na–O": 2.35}, "neighbours": {"Na1": "9 O (4 at 2.35 to 2.40 and 5 at 2.98 to 3.09 Å) [1 more O at 3.52 Å]", "Na2": "7 O (5 at 2.42 to 2.47 and 2 at 2.89 to 3.00 Å) [2 more O at 3.27 to 3.36 Å]", "Sb": "6 O at 1.92 to 2.01 Å [SbO₆ octahedron, angles 86 to 96°]", "O1": "1 H at 1.00 Å, 1 Sb at 2.00 Å and 2 Na at 2.40 and 3.02 Å", "O2 and O6": "1 H at 0.98 to 0.99 Å, 1 Sb at 1.99 to 2.01 Å and 3 Na (2 at 2.35 to 2.44 and 1 at 2.89 to 3.00 Å)", "O3": "1 H at 1.00 Å, 1 Sb at 2.01 Å and 3 Na (1 at 2.42, 1 at 2.98 and 1 at 2.99 Å)", "O4": "1 H at 0.99 Å, 1 Sb at 2.01 Å and 1 Na at 2.47 Å", "O5": "1 H at 1.65 Å (bonded to another atom), 1 Sb at 1.92 Å and 3 Na (1 at 2.35, 1 at 2.39 and 1 at 2.98 Å)", "H1, H2, H3, H4 and H5": "1 O at 0.98 to 1.00 Å, facing 1 O at 1.65 to 1.74 Å (O–H···O 163 to 171°)"}, "shortest_distances_of_other_pairs_Å": {"Na–Na": 3.24, "Na–Sb": 3.35}, "lowest_mixture_of_other_formulas": [{"formula": "NaOH·4H2O", "space_group": "C2", "share_of_atoms": 0.595, "formation_energy_eV_per_atom": -1.146, "structure_is_from": "the Materials Project"}, {"formula": "NaSbO3", "space_group": "R-3", "share_of_atoms": 0.278, "formation_energy_eV_per_atom": -1.789, "structure_is_from": "the Materials Project"}, {"formula": "Na3SbO4", "space_group": "P2/c", "share_of_atoms": 0.127, "formation_energy_eV_per_atom": -1.829, "structure_is_from": "the Materials Project"}], "energy_above_that_mixture_meV_per_atom": -1}, "structure": {"cell": {"a": 5.116, "b": 6.099, "c": 8.855, "alpha": 84.32, "beta": 73.31, "gamma": 84.12}, "sites": [["Na", "2i", 0.1872, 0.2076, 0.4425], ["Na", "2i", 0.2695, 0.6879, 0.9507], ["Sb", "2i", 0.4767, 0.2411, 0.7337], ["O", "2i", 0.2003, 0.4305, 0.648], ["O", "2i", 0.2237, 0.2948, 0.9469], ["O", "2i", 0.2654, 0.9769, 0.7427], ["O", "2i", 0.2813, 0.9405, 0.1499], ["O", "2i", 0.288, 0.8177, 0.4724], ["O", "2i", 0.3483, 0.4873, 0.2453], ["H", "2i", 0.0838, 0.95, 0.2052], ["H", "2i", 0.1498, 0.5271, 0.2672], ["H", "2i", 0.2607, 0.173, 0.0213], ["H", "2i", 0.2658, 0.5686, 0.5847], ["H", "2i", 0.3002, 0.9165, 0.6375]], "relaxed_in": "r²SCAN", "before_relaxation": {"source": "a guess, made by putting other elements into another crystal's structure, and relaxing or resizing it with learned potentials", "space_group": "P-1", "cell": {"a": 5.113, "b": 6.134, "c": 8.871, "alpha": 83.99, "beta": 74.11, "gamma": 84.06}, "sites": [["Na", "2i", 0.1815, 0.209, 0.4421], ["Na", "2i", 0.2717, 0.6874, 0.9479], ["Sb", "2i", 0.4735, 0.2412, 0.7336], ["O", "2i", 0.197, 0.4309, 0.6458], ["O", "2i", 0.2203, 0.294, 0.9451], ["O", "2i", 0.2592, 0.9789, 0.742], ["O", "2i", 0.285, 0.9384, 0.1465], ["O", "2i", 0.2922, 0.8183, 0.4704], ["O", "2i", 0.352, 0.4877, 0.2447], ["H", "2i", 0.09, 0.9472, 0.203], ["H", "2i", 0.1546, 0.5285, 0.2667], ["H", "2i", 0.2594, 0.171, 0.0182], ["H", "2i", 0.2661, 0.5677, 0.5836], ["H", "2i", 0.2992, 0.9188, 0.6374]]}}, "notes_on_the_results": {"notes": ["Through its 9 O, Na1 shares faces with 1 Na and 2 Sb, edges with 3 Na, and corners with 5 Na and 3 Sb. Through its 7 O, Na2 shares faces with 1 Na and 1 Sb, edges with 2 Na and 1 Sb, and corners with 5 Na and 2 Sb. Through its 6 O, Sb shares faces with 3 Na, an edge with 1 Na, and corners with 5 Na.", "The relaxed crystal is itself among the listed phases, one built by analogy with a form of K₂SbO₆H₅.", "No moments survive from a start with parallel spins.", "The band gap is indirect, from the zone-boundary point k = (0.5, 0.5, 0.5) to Γ. The least direct gap lies at Γ. Here k is in the reciprocal axes of the conventional cell."]}, "run_times": {"relaxation_and_ground_state": ["The learned potential PET-MAD, first guess at the structure, which DFT may not use (28 atoms): 13 s on 4 vCPUs (AMD EPYC).", "r²SCAN single point, 2 runs (28 atoms): 11 s (50 k-points, spin-polarised) and 19 s (168 k-points) on 16 vCPUs (Intel Xeon).", "r²SCAN single point (28 atoms, 24 k-points): 12 s on 4 vCPUs (Intel Xeon).", "r²SCAN relaxation (28 atoms, 50 k-points, 7 steps): 14 s on 16 vCPUs (Intel Xeon).", "r²SCAN single point with band energies, 2 runs (28 atoms, 50 k-points): 20 s (bands at 145 k-points) and 20 s (bands at 52 k-points) on 16 vCPUs (Intel Xeon).", "r²SCAN+SOC single point with band energies (28 atoms, 24 k-points, bands at 14 k-points): 29 s on 16 vCPUs (Intel Xeon).", "Together these used 32 vCPU-minutes."]}}